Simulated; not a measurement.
{"formula": "Y4PdPSe2", "space_group": "P2/m", "property": "optical response and colour of a metal", "method": {"name": "r²SCAN", "program": "dft", "known_error": "In our tests on 21 metals, its reflectance near 633 nm missed the measured one by 4 percentage points in the median, but by 19 to 28 in copper, TiN and AuAl₂, and in an earlier test by 38 in VN."}, "notes": ["The spectrum is that of independent particles, without local fields or spin–orbit coupling. The free electrons' damping isn't calculated, but taken as 0.1 eV. The transitions between bands are smeared by 0.1 eV, and their lifetimes, which would smooth peaks and dips, are left out.", "A reflectance is a flat surface's at normal incidence, and the colour is that of its mirror reflection in daylight. They and ε are means over polarisations. The film is free-standing and has that mean ε, and the sunlight is AM1.5G. The sphere is far smaller than the wavelength, and a value for a range is a mean over photon energy. The dip is the lowest clear local minimum from 390 to 750 nm, and its place is only rough.", "The lowest plasmon is taken as the first energy at which ε₁ rises through zero with an ε₂ under 2, or under 5 if that zero is sharp. The strongest peak of energy loss can lie far higher. Over 8 eV ε₁ often grazes zero, so the plasmon can be many eV wide, and another zero could have counted. Its energy hasn't been tested against measurement."], "structure": {"cell": {"a": 7.052, "b": 4.028, "c": 7.108, "beta": 108.93}, "sites": [["Y", "2m", 0.2603, 0, 0.7661], ["Y", "2n", 0.2482, 0.5, 0.2361], ["Pd", "1a", 0, 0, 0], ["P", "1e", 0.5, 0.5, 0], ["Se", "1f", 0, 0.5, 0.5], ["Se", "1g", 0.5, 0, 0.5]], "relaxed_in": "r²SCAN", "starting_structure": "a calculated one from the Alexandria database"}, "values": {"unscreened_plasma_energy_of_free_electrons_eV": 2.64, "least_unscreened_plasma_energy_over_polarisations_eV": 1.99, "polarisation_of_plasmon_and_onset": "in the direction in which the crystal conducts best", "lowest_plasmon_eV": 15.55, "interband_onset_eV": null, "reflectance_percent": {"450 nm": 34, "550 nm": 28, "633 nm": 19, "650 nm": 20}, "permittivity_at_633_nm": {"ε1": 3.7, "ε2": 3.5}, "dip_in_reflectance": {"wavelength_nm": 630, "reflectance_percent": 19}, "interband_ε2": {"0.5 eV": 46, "0.75 eV": 32, "1 eV": 16, "1.25 eV": 9.2, "1.5 eV": 6.4, "2 eV": 3.3, "3 eV": 7.1, "5 eV": 8.1}, "colour_CIELAB": {"L*": 59, "a*": -9, "b*": -10, "C*": 13}, "sunlight_absorbed_by_an_opaque_piece_percent": 58, "daylight_through_a_10_nm_film_percent": 55, "width_of_hyperbolic_range_eV": 0.0, "absorption_of_a_small_sphere_in_water_um2_per_um3": {"400 to 700 nm": 15, "700 to 1350 nm": 15}, "mean_interband_ε2_from_800_to_2500_nm": 20}, "ground_state": {"method": "r²SCAN", "program": "dft", "energy_above_hull_meV_per_atom": 78, "magnetic_order": "none"}, "notes_on_the_results": {"notes": ["The free electrons' plasma energy is 2.64 eV (2.9 at 53° from c, 2.9 along b and 2.0 at 34° from a). The plasmon is given for light polarised in the direction in which the crystal conducts best. That polarisation's ε₁ first rises through zero at 1.68 eV, but with an ε₂ of 4.1 that is too damped to count as a plasmon. With such a loss a zero counts only if its width is under a fifth of its energy, and this one's width is 0.62 eV. The lowest zero that is sharp, or has little loss, is the plasmon at 15.55 eV.", "Up to 8 eV, the mean ε₂ of the transitions between bands has local peaks of 9.1 at 2.6 eV and 8.9 at 5.3 eV. For light polarised in the direction in which the crystal conducts best, the ε₂ of the transitions between bands is already over 1 at 0.3 eV, the lowest energy that is looked at, so no onset is given. A clear window, in which it stays under 1 just above the plasmon, is looked for only where the plasmon lies under 5 eV.", "At 633 nm, depending on the polarisation, the reflectance runs from 17 to 22%, a contrast of 5 points.", "Between 0.5 and 5 eV, a small sphere of it in water absorbs with its most prominent peak at 1.56 eV, where its cross-section for each volume is 24 μm² per μm³ and ε is −1.5 + 4.7i for the polarisation that absorbs most. By 5 eV that cross-section has risen further, to 36. The sphere's plasmon needs ε₁ near −3.5 and a small ε₂.", "From 5.86 eV to 6.83 eV, ε₁ is negative for one polarisation and positive for another, and that is the widest of several such stretches. But to count as hyperbolic it has to be larger in size than ε₂ in both, and no such range is 0.05 eV wide. Within that stretch it comes nearest at 6.56 eV, where ε is −0.96 + 7.3i along b and 0.74 + 6.7i nearly perpendicular to the ab plane."]}, "run_times": {"this_property": ["r²SCAN single point with independent-particle optics (8 atoms, 324 k-points, 130 bands, k·p interpolation between the k-points): 4.3 min on 4 vCPUs (Intel Xeon)."]}}